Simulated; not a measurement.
{"material": "Cd3In", "structure_type": "space group Pm-3m", "space_group": "Pm-3m (221)", "method": "Plane-wave PAW DFT, on a perfect, fully ordered crystal. r²SCAN, PBEsol and RPBE each relaxed it at 0 K within its space group, and searched its primitive cell for a lower electronic or magnetic state. Each keeps its own lattice. The main method is r²SCAN, whose lattice and moments any further method takes, with no such search. Spin–orbit coupling is left out unless it's named. The linearised Boltzmann equation was solved with harmonic phonons and their couplings from density-functional perturbation theory. It leaves out thermal expansion, anharmonicity, defects, and scattering by other electrons or by spins. A mean resistivity is that of the mean conductivity. A mean free path is the Fermi surface's ρλ over the resistivity, unless it's weighted by the current.", "lab_check": "This method missed its lab check. At room temperature the main method differed from the measured phonon-limited resistivities of 10 compounds by a factor of 1.6 on average (7 too low). Studies of one compound can differ by 70%. It differed from 16 less certain values, most of which include defects' resistance, by a factor of 1.9 on average (15 too low).", "conventional_cell_by_method": {"r²SCAN": {"a_A": 4.4986}, "PBEsol": {"a_A": 4.4498}, "RPBE": {"a_A": 4.6798}}, "primitive_cell_in_r²SCAN": {"vectors_A": [[4.4986, 0.0, 0.0], [0.0, 4.4986, 0.0], [0.0, 0.0, 4.4986]], "fractional_sites": [["Cd", 0.0, 0.5, 0.5], ["Cd", 0.5, 0.0, 0.5], ["Cd", 0.5, 0.5, 0.0], ["In", 0.0, 0.0, 0.0]]}, "doubts": ["Some of these results are doubtful; see the notes after them."], "by_method": {"PBEsol": {"resistivity_uohm_cm": {"295 K": 7.87, "373 K": 9.99, "673 K": 18.2}, "at_295_K": {"mean_free_path_nm": 10.6, "current_weighted_mean_free_path_nm": 10.9}, "on_the_0_K_Fermi_surface": {"electron_phonon_coupling": 0.629, "transport_coupling": 0.608, "log_mean_phonon_meV": 6.06, "squared_plasma_energy_eV2": 89.9}}, "RPBE": {"resistivity_uohm_cm": {"295 K": 14.2, "373 K": 18.0, "673 K": 32.6}, "at_295_K": {"mean_free_path_nm": 6.73, "current_weighted_mean_free_path_nm": 7.0}, "on_the_0_K_Fermi_surface": {"electron_phonon_coupling": 0.942, "transport_coupling": 0.855, "log_mean_phonon_meV": 4.88, "squared_plasma_energy_eV2": 70.7}}}, "no_result_at_295_K": {"r²SCAN": "Its harmonic phonons have imaginary modes, of up to 0.35i meV, beside which the resistivity has no converged value. With any such modes left out, the bulk's mean came to 10.7 µΩ cm at 295 K, which may be far off.", "r²SCAN with spin–orbit coupling": "Its harmonic phonons have imaginary modes, of up to 0.46i meV, beside which the resistivity has no converged value. With any such modes left out, the bulk's mean came to 11.4 µΩ cm at 295 K, which may be far off."}, "no_result_at_373_K": {"r²SCAN": "Its harmonic phonons have imaginary modes, of up to 0.35i meV, beside which the resistivity has no converged value. With any such modes left out, the bulk's mean came to 13.6 µΩ cm at 373 K, which may be far off.", "r²SCAN with spin–orbit coupling": "Its harmonic phonons have imaginary modes, of up to 0.46i meV, beside which the resistivity has no converged value. With any such modes left out, the bulk's mean came to 14.4 µΩ cm at 373 K, which may be far off."}, "no_result_at_673_K": {"r²SCAN": "Its harmonic phonons have imaginary modes, of up to 0.36i meV, beside which the resistivity has no converged value. With any such modes left out, the bulk's mean came to 24.6 µΩ cm at 673 K, which may be far off.", "r²SCAN with spin–orbit coupling": "Its harmonic phonons have imaginary modes, of up to 0.48i meV, beside which the resistivity has no converged value. With any such modes left out, the bulk's mean came to 26.1 µΩ cm at 673 K, which may be far off."}, "mean_resistivity_at_295_K": {"range_across_methods_as_percent_of_their_mean": 57.0, "over_copper's_in_the_same_functional": {"PBEsol": 4.86, "RPBE": 7.62}}, "notes_on_the_results": {"doubts": ["In r²SCAN with spin–orbit coupling the program warned that its phonons hadn't converged with their meshes.", "Its lattice has imaginary harmonic phonons at 295 K in r²SCAN and r²SCAN with spin–orbit coupling, of up to 0.46i meV. Whether the real crystal keeps this structure wasn't calculated."]}, "run_times": ["r²SCAN relaxation of the crystal, with a search for lower electronic states, in the DFT code (4 atoms): 62 s on 32 vCPUs (AMD EPYC).", "PBEsol relaxation of the crystal, with a search for lower electronic states, in the DFT code (4 atoms): 11 s on 32 vCPUs (AMD EPYC).", "RPBE relaxation of the crystal, with a search for lower electronic states, in the DFT code (4 atoms): 29 s on 32 vCPUs (Intel Xeon).", "r²SCAN phonons and phonon-limited resistivity, in the DFT code, 2 runs (4 atoms): 34 to 55 s each on one H100.", "PBEsol phonons and phonon-limited resistivity, in the DFT code, 2 runs (4 atoms): 31 to 34 s each on one H100.", "RPBE phonons and phonon-limited resistivity, in the DFT code, 2 runs (4 atoms): 31 to 32 s each on one H100.", "r²SCAN with spin–orbit coupling phonons and phonon-limited resistivity, in the DFT code, 2 runs (4 atoms): 65 to 77 s each on one H100."]}